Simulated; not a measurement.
{"formula": "Sr2MgMoO6", "space_group": "I4/m", "property": "point defect", "of": {"defect": "interstitial H"}, "method": {"name": "HSE06 supercell at one k-point, with the atoms held where r²SCAN left them after a search in PBEsol, and corrected for its size", "program": "VASP 6.6.1, with our DFT code for the band gap and the permittivities, and pydefect 0.10.1 for the correction"}, "notes": ["Charges from +1 to −1 were calculated, in a supercell of 60 atoms whose images lie 9.6 Å apart. There, at one mean-value k-point, away from Γ, VASP relaxed ten defect structures with PBEsol, and then, with r²SCAN, the best at each charge that the defect held. A relaxation stops, often at its first step in the second functional, once it is predicted to gain under 4 meV more in the first or 8 meV in the second, and that gain is counted. One that runs out of steps may have up to 50 meV left. The size correction (after Kumagai and Oba) uses a static permittivity of 21 to 25 by axis.", "Only its likeliest places were calculated, so a lower one may have been missed. Only the nearest neighbours are listed, so longer bonds may be left out.", "In such a compound of Mo, HSE06's gap may be too wide as well as too narrow, and the levels' depths err with it.", "The remaining notes are on the crystal's structure and ground state.", "A measured crystal that otherwise matches it is reported with a distortion to a lower symmetry, which the calculated one lacks.", "The gap in r²SCAN is typically 20 to 30% too narrow, by our tests."], "caution": "Some of these results are doubtful; see the notes after them.", "structure": {"cell": {"a": 5.559, "c": 7.959}, "sites": [["Sr", "4d", 0, 0.5, 0.25], ["Mg", "2a", 0, 0, 0], ["Mo", "2b", 0, 0, 0.5], ["O", "4e", 0, 0, 0.259], ["O", "8h", 0.2239, 0.2946, 0]], "relaxed_in": "r²SCAN", "starting_structure": "a measured one from the Crystallography Open Database"}, "values": {"host_band_gap_eV": 3.54, "stable_charges": [1, 0], "further_charges_may_be_stable": true, "transition_levels": [{"charges": "+1/0", "above_valence_band_eV": null, "below_conduction_band_eV": null}]}, "ground_state": {"method": "r²SCAN", "program": "our DFT code", "energy_above_hull_meV_per_atom": 0, "magnetic_order": "none"}, "notes_on_the_results": {"notes": ["VASP then ran HSE06 on two of the defect's structures and on the perfect cell, with the atoms held. Those are the states that were stable in r²SCAN or might become so, and the hybrid hasn't tested any other charge. The valence-band top is the perfect cell's highest level, moved by r²SCAN's step from its k-point to the true top, and the gap of 3.5 eV is HSE06's by our DFT code.", "As the Fermi level rises through the gap, the defect's charge goes from +1 to 0. (+1/0) isn't settled: at a charge of 0, the study in r²SCAN, with self-interaction taken out, traps its electron, and the hybrid binds it less than that study does, and by under 0.6 eV if at all, on a structure from that study. It isn't known whether the defect can turn negative.", "Counting from the valence-band top, the study from r²SCAN's energies, in the same gap, has (+1/0) at 2.83 eV. That study's energy at a charge of 0 isn't plain r²SCAN's, whose self-interaction tends to spread a carrier. The trapped electron's energy is taken from its orbital, as calculated in the same structure without that carrier.", "At a charge of +1, it has 1 O at 0.98 Å.", "With self-interaction taken out, the study in r²SCAN traps an electron 0.71 eV from the conduction-band bottom, at a charge of 0. Methods can differ by half an eV or more on such a carrier, even on one structure.", "These further numbers aren't settled. A state at a charge of 0 isn't counted, since a carrier is bound less than in r²SCAN with its self-interaction taken out. If it is counted, then by HSE06's own states, at +1 and 0, (+1/0) lies 0.29 eV below the conduction-band bottom.", "No starting structure put a second electron into the first one's distortion, so a state with two may lie lower than any here, which would deepen its level or add one.", "The remaining notes are on the crystal's structure and ground state.", "The crystal's relaxation began in space group P-1 with 10 atoms in the primitive cell, and ended within 0.03 Å of the higher symmetry of space group I4/m."], "on_the_method": {"known_error": "This sort of defect wasn't checked systematically, but donors' levels deeper than 0.1 eV were 0.3 eV from measured ones on average, and anion vacancies' 0.5 eV."}}, "run_times": {"this_property": ["Our DFT code, r²SCAN single point (10 atoms, 4×4×4 k-mesh): 7 s on 4 vCPUs (AMD EPYC).", "Our DFT code, r²SCAN single point (10 atoms, 7×7×7 k-mesh): 10 s on 16 vCPUs (AMD EPYC).", "Our DFT code, HSE06 single point with band energies (10 atoms, 4×4×4 k-mesh, bands at 1 k-point): 35 s on 16 vCPUs (AMD EPYC).", "Our DFT code, r²SCAN single point with band energies (10 atoms, 210 k-points, bands at 4 k-points): 16 s on 4 vCPUs (AMD EPYC).", "Our DFT code, r²SCAN DFPT Γ-point phonons, permittivity and Born charges with their ground state (10 atoms, 5×5×5 k-mesh, further k-points of its own for the field's response): 34 s on 16 vCPUs (AMD EPYC).", "pydefect, finite-size charge corrections, 18 runs: 2 to 3 s each on 4 vCPUs (AMD EPYC), summing to 42 s.", "Its runs, timed or not, include those on the perfect crystal, and the semilocal search for the defect's structures."]}}